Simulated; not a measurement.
{"formula": "La3NiZn2", "space_group": "Pnma", "property": "Bader charges", "method": {"name": "r²SCAN, with Bader's analysis of the density", "program": "our DFT code", "known_error": "In our tests on over 100 crystals, our DFT code's and VASP's mean charges of an element differed by 0.01 e in the median, and by about 0.3 e at most, in perchlorates, where our DFT code's match a calculation with all the electrons."}, "notes": ["Sites are numbered by element in the order of the structure's list, and are given only where an element's atoms differ by 0.05 e or more.", "A Bader charge is not an oxidation state: in a salt it's usually smaller, and in an alloy it also counts how the atoms share the space.", "Our own script averages the atoms' charges, and gives any maximum of the density on a bond between two like atoms of a non-metal or metalloid to those atoms.", "Electrons between the atoms, as in an electride, count as an atom's unless the density has a maximum there."], "values": {"mean_charges_e": {"La": 1.07, "Ni": -1.08, "Zn": -1.07}, "charges_of_unlike_sites_e": {"La1": 1.04, "La2": 1.07, "La3": 1.09, "Zn1": -1.17, "Zn2": -0.97}, "mean_basin_volumes_Å3": {"La": 26.1, "Ni": 20.7, "Zn": 26.5}}, "structure": {"cell": {"a": 12.728, "b": 4.776, "c": 9.995}, "sites": [["La", "4c", 0.0555, 0.25, 0.0992], ["La", "4c", 0.2477, 0.25, 0.7738], ["La", "4c", 0.3946, 0.25, 0.0671], ["Ni", "4c", 0.1124, 0.25, 0.3618], ["Zn", "4c", 0.2926, 0.25, 0.4664], ["Zn", "4c", 0.4908, 0.25, 0.7856]], "relaxed_in": "r²SCAN", "starting_structure": "a calculated one from the Alexandria database"}, "ground_state": {"method": "r²SCAN", "program": "our DFT code", "energy_above_hull_meV_per_atom": 13, "magnetic_order": "none"}, "run_times": {"this_property": ["Our DFT code, r²SCAN single point with Bader charges (24 atoms, 144 k-points): 99 s on 16 vCPUs (Intel Xeon)."]}}